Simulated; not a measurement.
{"formula": "Ba3NiAu", "space_group": "C2/m", "property": "magnetic moments under pressure", "method": {"name": "r²SCAN+rVV10, from cells of slightly less and more volume with the shape and atoms relaxed, at 0 K", "program": "dft", "known_error": "In our tests of r²SCAN on three strongly magnetic metals, the net moment's fall with pressure was within 12% of the measured one in two of them, but three times too small in YFe₂, and in 29 crystals whose d ln m/d ln V was 1 or more, another meta-GGA found no magnetic order in half, and typically differed by a factor of two in the rest."}, "notes": ["Its molecules, chains or layers are only weakly bound to one another, so the modulus, and any slope per GPa, is rough.", "The values leave out spin–orbit coupling."], "caution": "Some of these results are doubtful; see the notes after them.", "values": {"log_moment_slope_with_log_volume": null, "hydrostatic_bulk_modulus_GPa": 14.1}, "structure": {"cell": {"a": 18.977, "b": 4.259, "c": 9.954, "beta": 102.11}, "sites": [["Ba", "4i", 0.0594, 0, 0.3579], ["Ba", "4i", 0.2197, 0, 0.7109], ["Ba", "4i", 0.3949, 0, 0.043], ["Ni", "4i", 0.2373, 0, 0.0253], ["Au", "4i", 0.4256, 0, 0.3821]], "relaxed_in": "r²SCAN+rVV10", "starting_structure": "a calculated one from the Alexandria database"}, "ground_state": {"method": "r²SCAN+rVV10", "program": "dft", "energy_above_hull_meV_per_atom": 45, "magnetic_order": "antiferromagnetic"}, "notes_on_the_results": {"notes": ["With 2% less and more volume (steps of 0.02 in ln V), and the shape and atoms relaxed, in the same magnetic order, the pressure changes by +0.29 and −0.28 GPa, which is a bulk modulus of 14.1 GPa. Each 1% of volume changes a by 0.45%, b by 0.21% and c by 0.43%, and the angles too.", "The integral of the spin density's size, which is 0.24 μB per atom, changes by −0.34% when squeezed and by −0.39% when stretched. Those make no single slope, as where the spin state changes. The squeezed side alone gives a d ln m/d ln V of 0.17 and the stretched side −0.19, and neither counts as a result.", "The remaining notes are on the crystal's structure and ground state.", "DFT often gives a metal weak moments that the real one lacks, so this one's may not be real."]}, "run_times": {"this_property": ["r²SCAN+rVV10 relaxation in a fixed cell, 7 runs (20 atoms, 144 k-points, spin-polarised): from 2.5 min (2 steps) to 5.6 min (4 steps) on 16 vCPUs (Intel Xeon), summing to 32 min."]}}